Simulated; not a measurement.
{"formula": "Na4CuPoO6", "space_group": "C2/c", "property": "electric field gradients and quadrupole couplings", "method": {"name": "r²SCAN+U (U = 3 eV on Cu)", "program": "dft", "known_error": "In our tests on 74 crystals, none a known magnet or with a U, 83 quadrupole couplings lay typically 10% from the measured ones, but small ones can be far off, and in four salts with nearly degenerate d orbitals Fe's Mössbauer splittings were mostly 1.6 to 3 times too large."}, "notes": ["The gradients are for atoms at rest. Vzz is the tensor's principal value of largest size. A coupling is the size of eQVzz/h, for the isotope's tabulated quadrupole moment Q (Stone, IAEA, INDC(NDS)-0833, 2021). A site's number counts its element's sites in the structure's order.", "Spin–orbit coupling is left out, which can move the gradients at and beside Po. In our tests it moved some heavy elements' by next to nothing, and Bi's in Bi₂Se₃ by over half.", "We haven't compared a gradient at Po with measurement, so the known error doesn't cover it.", "The gradients are those of the magnetic state, whose order, uneven filling of the orbitals or slight distortion can give a site a gradient or an asymmetry that the structure's symmetry forbids. Where it makes a site's atoms differ, the largest is given. An NQR line leaves out the hyperfine field of that order, which would split it.", "The remaining notes are on the crystal's structure and ground state.", "Nearly all the compounds of Po from which the hull is built are copies of like elements' compounds, so a missing competing phase is likelier than usual.", "In our tests on ten oxides and oxychlorides of divalent Cu, the gap in r²SCAN with a U missed measured ones by 0.4 eV on average, and was from 1.0 too narrow to 0.4 too wide.", "r²SCAN+U can choose the wrong magnetic order, or give one to a crystal that really has none."], "caution": "Some of these results are doubtful; see the notes after them.", "values": {"sites": {"Na1": {"Vzz_1e21_V_per_m2": 1.37, "asymmetry": 0.17, "isotope": "23Na", "quadrupole_coupling_size_MHz": 3.44, "highest_NQR_line_MHz": 1.73}, "Na2": {"Vzz_1e21_V_per_m2": -2.06, "asymmetry": 0.37, "isotope": "23Na", "quadrupole_coupling_size_MHz": 5.18, "highest_NQR_line_MHz": 2.65}, "Na3": {"Vzz_1e21_V_per_m2": -0.92, "asymmetry": 0.89, "isotope": "23Na", "quadrupole_coupling_size_MHz": 2.3, "highest_NQR_line_MHz": 1.29}, "Cu": {"Vzz_1e21_V_per_m2": -10.7, "asymmetry": 0.18, "Vzz_axis": "at 90° to its shortest bond (to O)", "isotope": "63Cu", "quadrupole_coupling_size_MHz": 56.8, "highest_NQR_line_MHz": 28.5}, "Po": {"Vzz_1e21_V_per_m2": 15.2, "asymmetry": 0.11}, "O1": {"Vzz_1e21_V_per_m2": 9.71, "asymmetry": 0.81, "isotope": "17O", "quadrupole_coupling_size_MHz": 6.01, "highest_NQR_line_MHz": 1.64}, "O2": {"Vzz_1e21_V_per_m2": 14.4, "asymmetry": 0.14, "isotope": "17O", "quadrupole_coupling_size_MHz": 8.89, "highest_NQR_line_MHz": 2.66}, "O3": {"Vzz_1e21_V_per_m2": 8.74, "asymmetry": 0.79, "isotope": "17O", "quadrupole_coupling_size_MHz": 5.41, "highest_NQR_line_MHz": 1.48}}}, "structure": {"cell": {"a": 5.728, "b": 10.015, "c": 10.632, "beta": 103.98}, "sites": [["Na", "4e", 0, 0.2268, 0.25], ["Na", "4e", 0, 0.5663, 0.25], ["Na", "8f", 0.2431, 0.4131, 0.501], ["Cu", "4c", 0.25, 0.25, 0], ["Po", "4e", 0, 0.8973, 0.25], ["O", "8f", 0.0727, 0.2494, 0.6227], ["O", "8f", 0.1136, 0.0395, 0.1462], ["O", "8f", 0.1614, 0.38, 0.1216]], "relaxed_in": "r²SCAN+U (U = 3 eV on Cu)", "starting_structure": "a guess, made by putting other elements into another crystal's structure, with its cell estimated from like compounds, by learned potentials and a fit to DFT's volumes"}, "ground_state": {"method": "r²SCAN+U", "program": "dft", "energy_above_hull_meV_per_atom": 0, "magnetic_order": "ferromagnetic", "kind_of_order_is_decided_in_this_method": false}, "notes_on_the_results": {"notes": ["By Löwdin's projections, Cu's d orbitals hold 9.31 electrons, and dxy + dx²−y² − (dxz + dyz)/2 − dz² is −0.60, with z along the axis of Vzz. These counts move charge from anions to cations, so they compare only between sites with like neighbours, and to about 0.03 electron. A positive imbalance makes Vzz more positive, but uneven p orbitals, which aren't counted, often outweigh it.", "Where the asymmetry is near 1, Vzz's sign and axis say little.", "The remaining notes are on the crystal's structure and ground state.", "The magnetic order is undecided, since the lowest states are too close to rank with confidence.", "The gap depends on the order: in r²SCAN+U and on the same k-points, another state, with opposed spins and no net moment, has a gap that is 0.07 eV wider.", "The electrons with a U may settle in several states, and this is the lowest that a search found in this cell."]}, "run_times": {"this_property": ["r²SCAN+U single point with electric field gradients (24 atoms, 144 k-points, spin-polarised): 48 s on 16 vCPUs (Intel Xeon).", "r²SCAN+U single point (24 atoms, 144 k-points, spin-polarised): 57 s on 16 vCPUs (Intel Xeon).", "Together these used 28 vCPU-minutes."]}}